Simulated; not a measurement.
{"formula": "ScInO3", "space_group": "Pnma", "property": "refractive index and optical absorption", "method": {"name": "r²SCAN by independent particles, moved to HSE06's gap, without excitons, local fields, phonons or spin–orbit coupling", "program": "dft", "known_error": "In our tests on 54 crystals with direct gaps over 1.2 eV, it missed the refractive index measured below the gap by 3% on average, while Abbe numbers were about a quarter too high, and absorption near the edge was often only half the measured."}, "notes": ["The remaining notes are on the crystal's structure and ground state.", "The gap in r²SCAN is typically 20 to 30% too narrow, by our tests."], "caution": "The crystal's structure or ground state is in some doubt; see the notes after the results.", "values": {"refractive_index_at_long_wavelengths": 2.04, "electronic_permittivity": 4.16, "refractive_index_at_589_nm": 2.08, "refractive_index_at_589_nm_by_polarisation": {"along a": 2.1, "along b": 2.05, "along c": 2.1}, "birefringence_at_long_wavelengths": 0.049, "birefringence_at_589_nm": 0.051, "abbe_number": 33, "onset_of_direct_absorption_at_1_per_μm_eV": 4.88, "onset_above_band_gap_eV": 0.43, "onset_of_direct_absorption_at_10_per_μm_eV": 5.7, "direct_absorption_at_589_nm_per_μm": 0, "efficiency_of_an_ideal_solar_cell_0.5_μm_thick_by_direct_absorption_percent": 0.0}, "structure": {"cell": {"a": 5.539, "b": 8.197, "c": 5.263}, "sites": [["Sc", "4c", 0.0527, 0.25, 0.4791], ["In", "4a", 0, 0, 0], ["O", "4c", 0.4036, 0.25, 0.6642], ["O", "8d", 0.1839, 0.5872, 0.6797]], "relaxed_in": "r²SCAN", "starting_structure": "a guess, made by putting other elements into a known structure and scaling its cell"}, "ground_state": {"method": "r²SCAN", "program": "dft", "energy_above_hull_meV_per_atom": 141, "magnetic_order": "none"}, "notes_on_the_results": {"notes": ["Every transition is moved up by 0.87 eV, which makes the least direct gap 4.45 eV, as in HSE06. That is also its band gap.", "The transition across r²SCAN's least direct gap, at Γ, is forbidden or nearly so: its Kane energy 2|p|²/m is under 0.01 eV. The first transition at that point whose mean Kane energy is 1 eV or more lies 0.40 eV higher.", "Direct absorption that is under 1 per μm, but can still matter in a thick piece, begins at the least direct gap of 4.45 eV.", "Some polarisation reaches 1 per μm at 4.84 eV, and at 5.17 eV all of them do, a spread of 0.33 eV. By axis, it is first reached at 4.94 eV along a, 4.84 eV along b and 5.17 eV along c.", "Up to 11 eV, the mean ε₂, smoothed, has a peak of 8.0 at 6.8 eV.", "The onsets share the error of HSE06's gap. In our tests on crystals other than halides to which it gave 4 to 6 eV, HSE06 missed 14 measured band gaps by 0.4 eV on average, nearly always too narrow, and 28 edges of absorption by as much, either way.", "The remaining notes are on the crystal's structure and ground state.", "Another structure of this formula, one from OQMD in space group R-3, lies 103 meV per atom below the crystal."]}, "run_times": {"this_property": ["HSE06 single point with band energies (20 atoms, 24 k-points, bands at 2 k-points): 12 s on 16 vCPUs (AMD EPYC).", "r²SCAN single point with independent-particle optics, 2 runs (20 atoms, 72 k-points): 30 s (1 k-point for the optics, 53 empty bands) and 9.1 min (75 empty bands) on 4 vCPUs (Intel Xeon).", "Together these used 42 vCPU-minutes."]}}